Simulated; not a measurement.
{"formula": "TlLa2Cl7", "space_group": "C2/m", "property": "band gap", "method": {"name": "HSE06, without phonons or spin–orbit coupling, but for the values that name the coupling", "program": "dft", "known_error": "In our tests on ten halides of Tl or Pb, HSE06 without spin–orbit coupling missed the measured gap by 0.3 eV on average, either way."}, "notes": ["The change that spin–orbit coupling makes to the gap is from HSE06 made self-consistent with it.", "In our tests on five halides of Tl or Pb, HSE06's gap with the coupling was 0.4 to 1.0 eV narrower than the measured one.", "Coordinates of k are in the reciprocal axes of the conventional cell."], "values": {"band_gap_eV": 5.6, "gap_type": "indirect", "valence_top_at": "zone-boundary point k = (0, 0, 0.5)", "conduction_bottom_at": "zone-boundary point k = (0.5, 0.5, 0)", "least_direct_gap_eV": 5.66, "least_direct_gap_at": "zone-boundary point k = (0, 0, 0.5)", "band_gap_with_spin_orbit_eV": 5.22, "gap_type_with_spin_orbit": "direct, or nearly so", "least_direct_gap_with_spin_orbit_eV": 5.22}, "structure": {"cell": {"a": 13.916, "b": 8.856, "c": 5.518, "beta": 99.75}, "sites": [["Tl", "2a", 0, 0, 0], ["La", "4i", 0.3001, 0, 0.5053], ["Cl", "2d", 0, 0.5, 0.5], ["Cl", "4i", 0.2646, 0, 0.9896], ["Cl", "8j", 0.1325, 0.1933, 0.4196]], "relaxed_in": "r²SCAN+rVV10", "starting_structure": "a calculated one from the Alexandria database"}, "ground_state": {"method": "r²SCAN+rVV10", "program": "dft", "energy_above_hull_meV_per_atom": 110, "band_gap_eV": 4.54, "band_gap_with_spin_orbit_eV": 4.34, "magnetic_order": "none"}, "run_times": {"this_property": ["HSE06 single point with band energies, 2 runs (10 atoms): 9 s (12 k-points, bands at 1 k-point) and 14 s (30 k-points, bands at 7 k-points) on 16 vCPUs (Intel Xeon).", "HSE06+SOC single point with band energies (10 atoms, 12 k-points, bands at 1 k-point): 76 s on 16 vCPUs (Intel Xeon).", "Together these used 26 vCPU-minutes."]}}